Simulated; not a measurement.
{"formula": "SrBi2ZrO6", "space_group": "R3", "property": "refractive index and optical absorption", "method": {"name": "r²SCAN by independent particles, moved to HSE06's gap, without excitons, local fields, phonons or spin–orbit coupling", "program": "dft", "known_error": "In our tests on 54 crystals with direct gaps over 1.2 eV, it missed the refractive index measured below the gap by 3% on average, while Abbe numbers were about a quarter too high, and absorption near the edge was often only half the measured."}, "notes": ["The onsets share the error of HSE06's gap. In our tests on 56 compounds of Tl, Pb or Bi, HSE06 without spin–orbit coupling missed the measured gap by 0.5 eV on average, and was usually too wide.", "Coordinates of k are in the reciprocal axes of the conventional cell.", "The remaining notes are on the crystal's structure and ground state.", "With spin–orbit coupling a gap in r²SCAN is usually too narrow, so it needn't be nearer the real one than the gap without."], "caution": "Some of these results are doubtful; see the notes after them.", "structure": {"cell": {"a": 6.033, "c": 15.103}, "sites": [["Bi", "3a", 0, 0, 0], ["Bi", "3a", 0, 0, 0.4985], ["Sr", "3a", 0, 0, 0.7202], ["Zr", "3a", 0, 0, 0.2084], ["O", "9b", 0.0729, 0.4113, 0.7704], ["O", "9b", 0.0745, 0.7333, 0.264]], "relaxed_in": "r²SCAN", "starting_structure": "a guess, made by putting other elements into a known structure and scaling its cell"}, "values": {"refractive_index_at_long_wavelengths": 2.22, "electronic_permittivity": 4.92, "refractive_index_at_589_nm": 2.3, "refractive_index_at_589_nm_by_polarisation": {"across c": 2.32, "along c": 2.26}, "birefringence_at_long_wavelengths": 0.055, "birefringence_at_589_nm": 0.066, "abbe_number": 20, "onset_of_direct_absorption_at_1_per_μm_eV": 4.29, "onset_above_band_gap_eV": 0.07, "onset_of_direct_absorption_at_10_per_μm_eV": 4.33, "direct_absorption_at_589_nm_per_μm": 0, "efficiency_of_an_ideal_solar_cell_0.5_μm_thick_by_direct_absorption_percent": 0.0}, "ground_state": {"method": "r²SCAN", "program": "dft", "energy_above_hull_meV_per_atom": 92, "magnetic_order": "none"}, "notes_on_the_results": {"notes": ["Every transition is moved up by 0.68 eV, which makes the least direct gap 4.29 eV, as in HSE06. The band gap in HSE06 is 4.22 eV, and without phonons nothing is absorbed between the two.", "The transition across r²SCAN's least direct gap, at a point near k = (0.14, 0.38, 1.05), is allowed: its Kane energy 2|p|²/m is 1.21 eV, as a mean over polarisations (1.8 across c and 0.09 along c).", "The polarisations' onsets lie close together: their spread, from where one reaches 1 per μm to where all do, is 0.03 eV.", "Up to 11 eV, the mean ε₂, smoothed, has peaks of 5.0 at 5.2 eV, 8.5 at 6.3 eV and 3.7 at 10.6 eV.", "Spin–orbit coupling, which is left out, narrows the least direct gap by 0.74 eV, and may move the onsets by as much.", "The remaining notes are on the crystal's structure and ground state.", "The crystal's relaxation moved far from the starting structure.", "Without spin–orbit coupling, a wide gap in r²SCAN of an oxide of Bi is typically within about 10% of the measured edge of absorption."]}, "run_times": {"this_property": ["HSE06 single point with band energies (10 atoms, 3×3×3 k-mesh, bands at 5 k-points): 18 s on 16 vCPUs (AMD EPYC).", "r²SCAN single point with independent-particle optics, 2 runs (10 atoms, 5×5×5 k-mesh): 18 s (1 k-point for the optics, 29 empty bands) and 5.8 min (44 empty bands) on 4 vCPUs (AMD EPYC).", "Together these used 29 vCPU-minutes."]}}